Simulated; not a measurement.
{"formula": "CsYHgSe3", "space_group": "Cmcm", "property": "a U for most anions' p and metals' d shells, and the gap", "method": {"name": "ACBN0, starting from the crystal as relaxed in r²SCAN+rVV10", "program": "Octopus 16.4; Quantum ESPRESSO 7.5", "run_in": "PBEsol+U by ACBN0", "as_run": ["Octopus calculated a U, less its J, for each shell below, from its own orbitals and occupations by ACBN0, self-consistently in PBEsol, without spin or spin–orbit coupling and with no atom moved."], "by_quantity": ["band gap: PBEsol with ACBN0's U's"], "in_general": "ACBN0 gives most anions' p shells and most metals' filled or filling d shells a U, from their Hartree–Fock energy, self-consistently in PBEsol without spin–orbit coupling. Its orbitals aren't orthogonalised, which can change gaps by 1 eV. A magnet starts from its ground state's order, and its orbitals' states aren't searched. On 67 crystals, four magnetic, our tests missed measured gaps by 0.5 eV on average, and by up to 2.4. Octopus calculates the U's and the bands, and Quantum ESPRESSO checks the gap with the same U's. Our own scripts read the gaps from them."}, "notes": ["Octopus calculated a U, less its J, for each shell below, from its own orbitals and occupations by ACBN0, self-consistently in PBEsol, without spin or spin–orbit coupling and with no atom moved.", "The band edges were sought on the k-mesh, and at the ground state's own edges and nearest valleys."], "structure": {"cell": {"a": 4.237, "b": 15.836, "c": 11.044}, "sites": [["Cs", "4c", 0, 0.2563, 0.25], ["Y", "4a", 0, 0, 0], ["Hg", "4c", 0, 0.549, 0.25], ["Se", "4c", 0, 0.9401, 0.25], ["Se", "8f", 0, 0.3777, 0.5401]], "relaxed_in": "r²SCAN+rVV10", "starting_structure": "a measured one from the Crystallography Open Database"}, "values": {"band_gap_by_ACBN0_in_eV": 2.14, "mean_U_of_the_most_electronegative_anion's_p_shell_by_ACBN0_in_eV": 3.6}, "notes_on_the_results": {"notes": ["Hubbard U: Hg 5d 6.81, Y 4d 0.29, Se1 4p 3.45 and Se2 4p 3.63 eV. No other shell gets one. A state counts towards a U by its share on that shell, so the U is smaller, often by half, where the shell's band mixes with another.", "Band gap: those U's give 2.14 eV (Quantum ESPRESSO, which checks it, gives 2.15 eV). It is direct. In plain PBEsol, on the same structure, the gap is 1.38 eV."]}, "run_times": {"this_calculation": ["Octopus, PBEsol ACBN0 self-consistent DFT+U ground state with a second run without U (12 atoms, 16 k-points, 26×48×66 real-space grid): 31 min on 16 vCPUs (AMD EPYC)."]}}